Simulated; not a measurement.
{"step": "Mo(NH)I2* + H* → Mo(NH)I* + HI*", "face": "β-Mo₂N(001)", "about": "Part of a network of reactions for the thermal atomic layer deposition of Mo2N on itself. The slab was cut from the crystal at rev-vdW-DF2's lattice (a = 4.244, c = 7.987 Å), and is 10.3 Å thick, with its lowest 67% of atoms held and Mo and N outermost. In rev-vdW-DF2 it had the lowest surface energy of 12 endings with the film's own formula, of 8 low-index faces that aren't polar, each in its smallest cell. In rev-vdW-DF2's tests of this slab with Cl, CO and an adatom, a finer k-mesh than the energies' moved an energy of adsorption by up to 0.03 eV (1.3%), a wider cell (where the site was the same) by 0.01 eV (0.4%), and more held layers by 0.01 eV (0.6%), where the percentages are of those energies' mean size. In rev-vdW-DF2 3.5% of the bulk crystal's phonon modes are imaginary, down to 125i cm⁻¹, so it may distort, though this slab didn't. By that functional's static energies this ending would take up more N wherever the film is stable, so a lone fragment here binds to a face that would probably be partly covered. Vibrations are taken on a rigid slab, so by the reduced mass the stretch of a bond to one of its N, other than H's, can be a quarter or more too low. The film is taken to be this form of the crystal, though it may grow in another, or be amorphous.", "method": "Plane-wave PAW DFT in our DFT code. rev-vdW-DF2 made the structures and vibrations, from starts that learned potentials proposed, and r²SCAN+rVV10, optB88-vdW and RPBE are single points on those structures. optB88-vdW is close kin to rev-vdW-DF2, so their agreement shows little, and RPBE has no dispersion, so it binds large fragments too weakly. A star marks what is adsorbed. Each fragment is alone in its cell on a clean face, where a film that grows is crowded and rough. Energies are electronic, with no zero-point energy unless they say so. The slab is Mo72N36, with its lowest 72 atoms held, in a cell of 1.08 nm² by 25 Å, with a dipole correction. Its k-mesh is 2×2 shifted for structures and 3×3 shifted for energies, which are extrapolated from a Gaussian smearing of 0.2 eV. Each energy had a search for lower electronic states. rev-vdW-DF2's also tested for a magnet, and the other methods have spin only where it found one. Wavenumbers are with the slab held still, so by the reduced mass the stretch of a bond to one of its atoms is too low, by up to about half where that atom is much the lighter. Reactants and products are each at their lowest found, and apart, from runs that aren't among those timed here. Atoms count as bonded within 1.22 times the sum of their covalent radii plus 0.1 Å, and hollows of different stacking aren't told apart.", "search": "The learned potential PET-MAD began 36 scans and 80 guesses with the bonds half made, and refined the lowest. DFT tried 1 of the lowest paths, and a lower one may exist. Moves between sites and conformers are taken to be faster than the step. One calculator jumped between all these structures, which is the likely cause of any warning on its trajectory's energy.", "known_errors": ["Against 15 barriers of small molecules on Ru, Rh, Ir and NiAl, derived from measurements (three are those of functionals that match molecular beams, one of them RPBE), the mean absolute error was 0.41 eV (46% of the mean size) in rev-vdW-DF2, 0.50 (55%) in r²SCAN+rVV10, 0.35 (39%) in optB88-vdW and 0.16 (18%) in RPBE. On average rev-vdW-DF2 put the 7 from the gas 0.56 eV (77%) too low, the 5 splittings on the surface 0.29 eV (31%) too low and the 3 recombinations 0.28 eV (22%) too high. In rev-vdW-DF2, 29 differences between them of over 0.2 eV (0.87 on average) were 58% off, and 86% had the right sign. So rev-vdW-DF2 missed our pass mark (0.2 eV and 25%, with differences under 50% off and 85% right in sign). RPBE met it. Trends between faces are barely tested. No measured case had a halogen, a precursor or a large ligand, or was on Mo or a silicide.", "In all 26 whole reactions that were checked against tabulated enthalpies (of metal halides, carbonyls and RuO₄), all four methods put the way from the gaseous precursor to the film too far uphill, by a mean 1.6 to 1.9 eV a molecule (47% to 57% of the mean size). Their spread doesn't show this error, and how it's shared among the steps is unknown.", "A random 162 steps were searched again on PET-MAD alone, about three times as hard and from another seed. In rev-vdW-DF2 its top was over 0.1 eV lower (about 14% of a typical barrier) in 24, and that much higher in 11. Only 10 of the lower ones were converged saddles that lead to the products, and those were at most 0.5 eV lower.", "As a test of the program alone, VASP made r²SCAN+rVV10 single points on the same structures for 1099 steps of smaller fragments without spin. Its barriers differed from our DFT code's by a mean 0.004 eV (0.6% of their mean size), and by at most 0.03."], "outcome": "On the lowest proposed path DFT couldn't converge this step's saddle, so the barrier is only an estimate, which may be too high or too low. The top is no stationary point: DFT relaxed it with its reacting coordinates held where PET-MAD's path was highest, and with springs on any other bond within the adsorbate that was about to part. ", "reaction_energy_eV": {"rev-vdW-DF2": 1.77, "r²SCAN+rVV10": 2.03, "optB88-vdW": 1.82, "RPBE": 1.65, "range": "0.38 eV, 21% of their mean size (0.26 eV without RPBE)", "signs": "agree"}, "in_rev-vdW-DF2": {"apart": {"Mo(NH)I2*": "Mo to 3 Mo; I to 2 Mo (×2); N to 1 Mo", "H*": "H to 4 Mo", "Mo(NH)I*": "Mo to 4 Mo; I to 1 Mo; N to 1 Mo", "HI*": "I to 2 Mo"}, "at_the_top": {"bonds_to_the_slab_Å": {"Mo1–N(s)": [2.02], "Mo1–Mo(s)": [2.48, 2.63, 3.0, 3.16], "I2–Mo(s)": [3.0, 3.03, 3.29], "I3–Mo(s)": [2.96], "N4–Mo(s)": [2.15, 2.18], "H6–Mo(s)": [2.1]}, "own_bonds_Å": {"Mo1–I2": 2.88, "Mo1–N4": 2.09, "N4–H5": 1.03, "I3–H6": 1.7}, "bader_charge_e": -1.02, "bader_charges_e": {"Mo1": 0.65, "I2": -0.42, "I3": -0.15, "N4": -1.27, "H5": 0.35, "H6": -0.17}, "work_function_eV": {"clean": 4.15, "with_it": 3.92}, "d_band_centre_of_the_bonded_atoms_when_clean_eV": -0.29, "largest_move_of_a_slab_atom_Å": 0.46, "wavenumbers_cm-1": "415i 105i 50 64 68 70 81 114 162 211 259 303 389 555 702 783 1400 3366", "structure_Å": "Mo1 0.00 0.00 1.47; I2 2.79 0.23 2.12; I3 1.55 5.16 2.61; N4 -2.08 0.16 1.37; H5 -2.75 0.20 2.14; H6 2.38 5.43 1.15; Mo(s) -2.09 1.57 -0.29; Mo(s) 0.97 -1.40 -0.33; N(s) -0.56 0.19 -0.46; Mo(s) -2.11 -1.33 -0.19; Mo(s) 1.03 1.72 -0.22; Mo(s) 3.95 1.64 -0.31; Mo(s) 3.91 -1.22 -0.27; Mo(s) 1.01 4.70 -0.27"}}, "doubts": ["Some of these results are doubtful; see the notes after them."], "notes_on_the_results": {"doubts": ["Mo(NH)I2* had the program's warning on its electronic state: density in vacuum.", "Mo(NH)I* had the program's warning on its electronic state: density in vacuum.", "The top had the program's warning on its electronic state: density in vacuum."]}, "run_times": ["a search for a fragment's poses with the learned potential PET-MAD (113 atoms): 806 s on 16 vCPUs (AMD EPYC).", "a search for a step's saddles with the learned potential PET-MAD (114 atoms): 1,351 s on 16 vCPUs (Intel Xeon).", "rev-vdW-DF2 search for a saddle and its ends in our DFT code, with the learned potential PET-MAD choosing the steps (114 atoms): 641 s on 16 vCPUs (AMD EPYC).", "rev-vdW-DF2 relaxation of a slab in our DFT code (108 atoms): 56 s on 16 vCPUs (AMD EPYC).", "rev-vdW-DF2 single point on a slab in our DFT code, with a search for lower electronic states, 3 runs (108 to 114 atoms): 35 to 797 s each on 16 vCPUs (AMD EPYC, Intel Xeon).", "r²SCAN+rVV10 single point on a slab in our DFT code, with a search for lower electronic states, 2 runs (108 to 114 atoms): 242 to 332 s each on 16 vCPUs (AMD EPYC, Intel Xeon).", "optB88-vdW single point on a slab in our DFT code, with a search for lower electronic states, 2 runs (108 to 114 atoms): 118 to 247 s each on 16 vCPUs (AMD EPYC, Intel Xeon).", "RPBE single point on a slab in our DFT code, with a search for lower electronic states, 2 runs (108 to 114 atoms): 180 to 216 s each on 16 vCPUs (Intel Xeon).", "rev-vdW-DF2 force constants of an adsorbate by finite differences in our DFT code (114 atoms): 729 s on 16 vCPUs (AMD EPYC)."]}